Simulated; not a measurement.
{"formula": "LiLa2Fe2Po2O12", "space_group": "P3", "property": "magnetic ground state among collinear orders", "method": {"name": "r²SCAN+U (U = 2.5 eV on Fe)", "program": "dft", "known_error": "On oxides and halides with a U in our tests, it told rightly whether a magnet has a net moment or is an antiferromagnet in 158 of 184, missed measured ordered moments by 0.3 μB on average, and gave an order to 10 of 11 that really have none."}, "notes": ["The moments are spins alone, and a site's is that within a sphere whose radius is about 0.4 of its atom's shortest bond.", "A label such as Fe1 counts that element's sites, in the structure's order.", "The values with spin–orbit coupling rest on a further run, with no atom moved and the spins started along c. All the others leave it out.", "Nearly all the compounds of Po from which the hull is built are copies of like elements' compounds, so a missing competing phase is likelier than usual.", "Without spin–orbit coupling, the gap in r²SCAN+U of a compound of Pb, Bi or Po can be far wider than the real one, as it is in PbTe and Bi₂Te₃."], "caution": "Some of these results are doubtful; see the notes after them.", "structure": {"cell": {"a": 5.406, "c": 10.363}, "sites": [["Li", "1a", 0, 0, -0.0037], ["La", "1b", "1/3", "2/3", 0.0121], ["La", "1b", "1/3", "2/3", 0.5241], ["Fe", "1a", 0, 0, 0.7483], ["Fe", "1c", "2/3", "1/3", 0.2563], ["Po", "1a", 0, 0, 0.2725], ["Po", "1c", "2/3", "1/3", 0.7739], ["O", "3d", 0.3221, 0.0452, 0.1496], ["O", "3d", 0.3418, 0.3055, 0.3701], ["O", "3d", 0.3043, 0.2885, 0.8818], ["O", "3d", 0.3285, 0.0265, 0.6562]], "relaxed_in": "r²SCAN+U (U = 2.5 eV on Fe)", "starting_structure": "a guess, made by putting other elements into another crystal's structure, with its cell estimated from like compounds, by learned potentials and a fit to DFT's volumes"}, "values": {"magnetic_order": "ferromagnetic", "kind_of_order_is_decided_in_this_method": false, "net_moment_μB_per_formula_unit": 9.0, "magnetisation_T": 0.4, "site_moments_μB": {"Fe1": 3.92, "Fe2": 4.04, "Po2": -0.09, "O1": 0.1, "O2": 0.1, "O3": -0.06}, "with_spin_orbit": {"sizes_of_spin_moments_μB": {"Fe": {"from": 3.92, "to": 4.03}}, "net_spin_moment_μB_per_formula_unit": 8.99}, "without_it_on_the_same_k_points": {"sizes_of_spin_moments_μB": {"Fe": {"from": 3.92, "to": 4.04}}, "net_spin_moment_μB_per_formula_unit": 9.0}, "list_of_orders": [{"order": "spins opposed in none of the Fe1–Fe1 pairs at 5.41 Å, all of the Fe1–Fe2 pairs at 5.98 Å and none at 6.12 Å", "energy_meV_per_magnetic_atom": -0.2}, {"order": "parallel spins", "energy_meV_per_magnetic_atom": 0}, {"order": "spins opposed in none of the Fe1–Fe1 pairs at 5.41 Å, all of the Fe1–Fe2 pairs at 5.98 Å and all at 6.12 Å", "energy_meV_per_magnetic_atom": 0.1}]}, "ground_state": {"method": "r²SCAN+U", "program": "dft", "energy_above_hull_meV_per_atom": 78}, "notes_on_the_results": {"notes": ["By their coarse meshes of k-points, the list's energies can be several meV off.", "The lowest orders that were compared lie within 1 meV per magnetic atom of each other, so in this method the crystal would order only below about 10 K, if at all, unless other pairs of spins couple more strongly.", "The magnetic order is undecided, since the lowest states are too close to rank with confidence. One of them has opposed spins and no net moment, and the values are for another.", "No state is clearly lower than this one, of those found from nine collinear starts. The list's distances and energies, per Fe, are from rougher runs with fewer k-points, on the structure relaxed from parallel spins. With the full k-points, and relaxed only where that promised a gain, the best other state lies 0.2 meV per Fe lower. That is so slight that parallel spins are shown by convention. The list leaves out further states, from +0.3 up.", "The electrons with a U may settle in several states, and this is the lowest that a search found in this cell."]}}